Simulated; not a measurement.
{"formula": "RaSrCu2O4", "space_group": "P4/mmm", "property": "relaxed structure and formation energy", "method": {"name": "r²SCAN+U (U = 3 eV on Cu)", "program": "dft", "known_error": "On oxides, oxysalts and halides of mono- and divalent Cu in our tests, each left out of the fit of its elements' energies, it missed measured formation enthalpies by 0.02 eV per atom on average."}, "notes": ["A learned potential took the relaxation's first steps, and DFT finished it. No distortion of lower symmetry was looked for, except any that an order of spins or orbitals brings, so the crystal may be unstable against one.", "The values with spin–orbit coupling rest on a further run, with no atom moved and the spins started along c. All the others leave it out.", "The hull is built from a list of measured and predicted phases of these elements, in the same method. Most of those were relaxed by a learned potential and then loosely by DFT, which in a few left the potential's cell as it was.", "The energies of the metals with a U, and of O₂, F₂ and Cl₂, each have a shift that is fitted to measured formation enthalpies.", "The formation energy is relative to bcc Ra, fcc Sr (ferromagnetic in r²SCAN, unlike the real metal; the moments lower that metal by about 8 meV per Sr atom), Cu's fitted energy and O₂'s fitted energy.", "Our list of phases has no other structure of this formula, so none was compared.", "Nearly all the compounds of Ra from which the hull is built are copies of like elements' compounds, so a missing competing phase is likelier than usual.", "Radium has no stable isotope, so this crystal is radioactive.", "Its gap is called direct or indirect in the zone of the magnetic cell, which is twice as large as the crystal's primitive cell and folds its bands.", "In our tests on ten oxides and oxychlorides of divalent Cu, the gap in r²SCAN with a U missed measured ones by 0.4 eV on average, and was from 1.0 too narrow to 0.4 too wide.", "r²SCAN+U can choose the wrong magnetic order, or give one to a crystal that really has none."], "caution": "Some of these results are doubtful; see the notes after them.", "structure": {"cell": {"a": 3.966, "c": 7.431}, "sites": [["Ra", "1a", 0, 0, 0], ["Sr", "1b", 0, 0, 0.5], ["Cu", "2h", 0.5, 0.5, 0.2786], ["O", "4i", 0, 0.5, 0.2732]], "relaxed_in": "r²SCAN+U (U = 3 eV on Cu)", "before_relaxation": {"source": "a guess, made by putting other elements into another crystal's structure, with its cell estimated from like compounds, by learned potentials and a fit to DFT's volumes", "space_group": "P4/mmm", "cell": {"a": 3.958, "c": 7.343}, "sites": [["Ra", "1a", 0, 0, 0], ["Sr", "1b", 0, 0, 0.5], ["Cu", "2h", 0.5, 0.5, 0.2797], ["O", "4i", 0, 0.5, 0.2657]]}}, "values": {"formation_energy_eV_per_atom": -1.845, "energy_above_hull_meV_per_atom": 51, "band_gap_eV": 0.51, "gap_is_direct": false, "least_direct_gap_eV": 1.03, "density_g_per_cm3": 7.17, "volume_Å3_per_atom": 14.61, "magnetic_order": "antiferromagnetic", "kind_of_order_is_decided_in_this_method": true, "net_moment_μB_per_formula_unit": 0.0, "formation_energy_with_spin_orbit_eV_per_atom": -1.846, "band_gap_with_spin_orbit_eV": 0.52, "dimensions_of_bonding": 3, "is_polar": false, "nearest_neighbours_Å": {"Cu–O": 1.98, "Sr–O": 2.6, "Ra–O": 2.84}, "neighbours": {"Ra": "8 O at 2.84 Å", "Sr": "8 O at 2.60 Å [SrO₈ cube]", "Cu": "4 O at 1.98 Å [CuO₄ square]", "O": "2 Cu at 1.98 Å (178° apart), 2 Sr at 2.60 Å and 2 Ra at 2.84 Å"}, "shortest_distances_of_other_pairs_Å": {"Sr–Cu": 3.25, "Cu–Cu": 3.29, "Ra–Cu": 3.49, "Ra–Sr": 3.72, "Ra–Ra": 3.97, "Sr–Sr": 3.97}, "lowest_mixture_of_other_formulas": [{"formula": "RaCuO2", "space_group": "Cmcm", "share_of_atoms": 0.5, "formation_energy_eV_per_atom": -1.799, "structure_is_by_analogy": true}, {"formula": "SrCuO2", "space_group": "Cmcm", "share_of_atoms": 0.5, "formation_energy_eV_per_atom": -1.993, "structure_is_from": "the Materials Project"}], "energy_above_that_mixture_meV_per_atom": 51}, "notes_on_the_results": {"notes": ["Through its 8 O, Ra shares faces with 2 Sr, edges with 4 Ra and 8 Cu, and corners with 8 Sr. Through its 8 O, Sr shares faces with 2 Ra, edges with 4 Sr and 8 Cu, and corners with 8 Ra. Through its 4 O, Cu shares edges with 4 Ra and 4 Sr, and corners with 4 Cu (Cu–O–Cu 178°).", "The relaxed crystal is itself among the listed phases, one built by analogy with a form of BaSrCu₂O₄.", "In rougher runs, whose k-points may differ, another magnetic order lies only 1.5 meV per Cu above the one that is given, and has a gap in r²SCAN+U that is about 0.4 eV narrower.", "Occupations of the d shells' natural orbitals, out of 1 for each spin, with U = 3 eV on Cu: Cu, majority 1.00 × 3, 0.97 × 2 and minority 1.00 × 3, 0.97, 0.49.", "The electrons with a U may settle in several states, and this is the lowest that a search found in this cell."]}, "run_times": {"relaxation_and_ground_state": ["The learned potential PET-MAD, first guess at the structure, which DFT may not use (8 atoms): 6 s on 4 vCPUs (AMD EPYC).", "r²SCAN+U single point, 26 runs: from 9 s (8 atoms, 150 k-points, light settings) to 10 min (8 atoms, 810 k-points, spin-polarised) on 4 vCPUs (Intel Xeon), summing to 47 min.", "r²SCAN+U search for the lowest filling of the orbitals, 4 runs (spin-polarised, light settings): from 8 s (8 atoms, 18 k-points) to 43 s (8 atoms, 32 k-points) on 4 vCPUs (Intel Xeon), summing to 86 s.", "r²SCAN+U relaxation, with its SCF unconverged, 4 runs (8 atoms, 384 k-points, spin-polarised): 50 to 79 s each on 16 vCPUs (Intel Xeon), summing to 4.4 min.", "r²SCAN+U relaxation, 5 runs (8 atoms, 384 k-points, spin-polarised): from 75 s (7 steps) to 4.6 min (6 steps) on 16 vCPUs (Intel Xeon), summing to 13 min.", "r²SCAN+U single point with band energies, 2 runs (16 atoms, 200 k-points, spin-polarised): 24 s (bands at 23 k-points) and 31 s (bands at 62 k-points) on 16 vCPUs (Intel Xeon).", "r²SCAN+U single point with band energies (16 atoms, 75 k-points, bands at 8 k-points, spin-polarised): 60 s on 4 vCPUs (Intel Xeon).", "r²SCAN+U+SOC single point with band energies (16 atoms, 75 k-points, bands at 8 k-points): 1.8 min on 16 vCPUs (Intel Xeon).", "Together these used 8.6 vCPU-hours."]}}